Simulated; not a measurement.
{"formula": "Bi2CuVO7", "space_group": "P-1", "property": "relaxed structure and formation energy", "method": {"name": "r²SCAN+U (U = 3 eV on Cu and 1 eV on V)", "program": "dft", "known_error": "On oxides, oxysalts and halides of mono- and divalent Cu in our tests, each left out of the fit of its elements' energies, it missed measured formation enthalpies by 0.02 eV per atom on average. Its competing phases and elements may have used one too. Put on one zero, their energies agreed within 0.13 meV per atom in nine of ten, but about one magnetic run in fifty ended in another state."}, "notes": ["A learned potential took the relaxation's first steps, and DFT finished it. No distortion of lower symmetry was looked for, except any that an order of spins or orbitals brings, so the crystal may be unstable against one.", "The values with spin–orbit coupling rest on a further run, with no atom moved. All the others leave it out. In our tests on four compounds of Pb, formation energies lay 0.12 eV per atom below measured enthalpies on average without the coupling, and 0.03 below with it. The states at the Fermi level that it has with the coupling are averaged over about 0.1 eV.", "The hull is built from a list of measured and predicted phases of these elements, in the same method. Most of those were relaxed by a learned potential and then loosely by DFT, which in a few left the potential's cell as it was.", "The energies of the metals with a U, and of O₂, F₂ and Cl₂, each have a shift that is fitted to measured formation enthalpies.", "A label such as Bi1 counts that element's sites, in the structure's order.", "The formation energy is relative to rhombohedral Bi, Cu's fitted energy, V's fitted energy and O₂'s fitted energy.", "Our list of phases has no other structure of this formula, so none was compared.", "r²SCAN+U puts Cu's and Ag's filled d levels too high, so such a compound's gap is typically 0.8 to 1.5 eV too narrow, and can close."], "caution": "Some of these results are doubtful; see the notes after them.", "structure": {"cell": {"a": 5.993, "b": 7.182, "c": 7.705, "alpha": 90.26, "beta": 107.3, "gamma": 107.55}, "sites": [["Bi", "2i", 0.4618, 0.1154, 0.773], ["Bi", "2i", 0.474, 0.3715, 0.2067], ["Cu", "1a", 0, 0, 0], ["Cu", "1c", 0, 0.5, 0], ["V", "2i", 0.1121, 0.7693, 0.4232], ["O", "2i", 0.0596, 0.2655, 0.064], ["O", "2i", 0.209, 0.3083, 0.6811], ["O", "2i", 0.2096, 0.7888, 0.6603], ["O", "2i", 0.2393, 0.995, 0.3686], ["O", "2i", 0.2507, 0.6246, 0.3514], ["O", "2i", 0.3271, 0.0689, 0.0224], ["O", "2i", 0.3376, 0.5968, 0.017]], "relaxed_in": "r²SCAN+U (U = 3 eV on Cu and 1 eV on V)", "before_relaxation": {"source": "a calculated one from the Alexandria database", "space_group": "P-1", "cell": {"a": 6.047, "b": 7.192, "c": 7.979, "alpha": 90.35, "beta": 107.22, "gamma": 107.18}, "sites": [["Bi", "2i", 0.4632, 0.1159, 0.7763], ["Bi", "2i", 0.4747, 0.3722, 0.2038], ["Cu", "1a", 0, 0, 0], ["Cu", "1c", 0, 0.5, 0], ["V", "2i", 0.1209, 0.7723, 0.4197], ["O", "2i", 0.0569, 0.2649, 0.0716], ["O", "2i", 0.2014, 0.3052, 0.6829], ["O", "2i", 0.2148, 0.7943, 0.6534], ["O", "2i", 0.2487, 0.9982, 0.3608], ["O", "2i", 0.2636, 0.625, 0.3503], ["O", "2i", 0.3285, 0.0709, 0.023], ["O", "2i", 0.3364, 0.5949, 0.0171]]}}, "values": {"formation_energy_eV_per_atom": -1.516, "energy_above_hull_meV_per_atom": 73, "band_gap_eV": 0.07, "gap_is_direct": false, "least_direct_gap_eV": 0.4, "density_g_per_cm3": 7.13, "volume_Å3_per_atom": 13.65, "magnetic_order": "none", "formation_energy_with_spin_orbit_eV_per_atom": -1.424, "band_gap_with_spin_orbit_eV": 0.0, "states_at_fermi_level_with_spin_orbit_per_eV_per_atom": 0.08, "dimensions_of_bonding": 3, "is_polar": false, "nearest_neighbours_Å": {"V–O": 1.68, "Cu–O": 1.82, "Bi–O": 2.28}, "neighbours": {"Bi1": "8 O (7 at 2.28 to 2.65 and 1 at 3.01 Å) [1 more O at 3.45 Å]", "Bi2": "7 O (6 at 2.28 to 2.48 and 1 at 2.94 Å) [1 more O at 3.10 Å]", "Cu1": "4 O (2 at 1.82 and 2 at 1.87 Å) [CuO₄ square, angles 86 to 94°]", "Cu2": "6 O (2 at 1.86, 2 at 1.89 and 2 at 2.67 Å) [CuO₄ square, angles 86 to 94°]", "V": "4 O at 1.68 to 1.76 Å [VO₄ tetrahedron, angles 105 to 115°]", "O1": "2 Cu at 1.86 and 1.87 Å (149° apart) and 1 Bi at 2.28 Å", "O2 and O3": "1 V at 1.74 to 1.76 Å and 2 Bi at 2.31 to 2.48 Å", "O4": "1 V at 1.68 Å and 2 Bi at 2.65 and 3.01 Å", "O5": "1 V at 1.69 Å, 2 Bi at 2.54 and 2.94 Å and 1 Cu at 2.67 Å", "O6 and O7": "1 Cu at 1.82 to 1.89 Å and 3 Bi at 2.28 to 2.38 Å"}, "shortest_distances_of_other_pairs_Å": {"Bi–Cu": 3.22, "Bi–V": 3.24, "Cu–V": 3.56, "Bi–Bi": 3.59, "Cu–Cu": 3.59}, "lowest_mixture_of_other_formulas": [{"formula": "Bi4Cu3V2O14", "space_group": "P-1", "share_of_atoms": 0.697, "formation_energy_eV_per_atom": -1.591, "structure_is_from": "the Materials Project"}, {"formula": "BiVO4", "space_group": "I4_1/a", "share_of_atoms": 0.182, "formation_energy_eV_per_atom": -2.045, "structure_is_from": "the Materials Project"}, {"formula": "BiO2", "space_group": "C2/c", "share_of_atoms": 0.091, "formation_energy_eV_per_atom": -1.199, "structure_is_from": "the Materials Project"}, {"formula": "O2", "share_of_atoms": 0.03}], "energy_above_that_mixture_meV_per_atom": 73}, "notes_on_the_results": {"notes": ["With a gap as narrow as this crystal's, r²SCAN+U can put the wrong valley lowest, as it does in Ge.", "Through its 8 O, Bi1 shares a face with 1 Bi, edges with 4 Bi, 1 Cu and 2 V, and corners with 2 Cu and 1 V. Through its 7 O, Bi2 shares faces with 1 Bi and 1 Cu, edges with 3 Bi and 1 Cu, and corners with 1 Cu and 3 V. Through its 4 O, Cu1 shares edges with 2 Bi, and corners with 4 Bi and 2 Cu (Cu–O–Cu 149°). Through its 6 O, Cu2 shares faces with 2 Bi, edges with 2 Bi, and corners with 2 Bi, 2 Cu (Cu–O–Cu 149°) and 2 V. Through its 4 O, V shares edges with 2 Bi, and corners with 4 Bi and 1 Cu.", "The relaxed crystal is itself among the listed phases, one from the Materials Project, and the Materials Project or the COD lists a sample in its space group. But such lists sometimes leave out a sample's hydrogen, and with so much oxygen that one may really be a hydrate or a hydroxide, so this crystal needn't have been made.", "No lower state came from starting with parallel or opposed spins.", "Occupations of the d shells' natural orbitals, out of 1 for each spin, with U = 3 eV on Cu and 1 eV on V: Cu1, 1.00, 0.99 × 2, 0.98, 0.64 in both spins; Cu2, 1.00, 0.99 × 2, 0.98, 0.64 in both spins; V, 0.36, 0.35, 0.34, 0.30, 0.29 in both spins.", "The band gap is indirect, from a point near k = (0.38, 0.13, 0.18) to the zone-boundary point k = (0, 0, 0.5). The least direct gap lies at a point near k = (0.15, 0, 0.33). Here k is in the reciprocal axes of the conventional cell.", "With spin–orbit coupling any gap is at most 0.05 eV."]}, "run_times": {"relaxation_and_ground_state": ["The learned potential PET-OMat, first guess at the structure, which DFT may not use (22 atoms): 11 s on 4 vCPUs (Intel Xeon).", "r²SCAN+U single point, 19 runs: from 11 s (22 atoms, 96 k-points, light settings) to 60 s (44 atoms, 48 k-points, spin-polarised, light settings) on 16 vCPUs, summing to 10 min.", "r²SCAN+U relaxation, 2 runs (22 atoms): 28 s (144 k-points, 2 steps) and 42 s (75 k-points, 8 steps) on 16 vCPUs (AMD EPYC).", "r²SCAN+U single point with band energies, 3 runs (22 atoms, 324 k-points): from 41 s (bands at 75 k-points) to 73 s (bands at 436 k-points) on 16 vCPUs (AMD EPYC), summing to 2.7 min.", "r²SCAN+U+SOC single point with band energies (22 atoms, 96 k-points, bands at 16 k-points): 4.6 min on 16 vCPUs (AMD EPYC).", "r²SCAN+U+SOC single point with density of states (22 atoms, 75 k-points, 600-point k-mesh for the density of states): 15 min on 16 vCPUs (AMD EPYC).", "Together these used 9.0 vCPU-hours."]}}